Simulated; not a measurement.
{"formula": "BiNiSbO6", "space_group": "P4_2nm", "property": "piezoelectric response", "method": {"name": "r²SCAN+U (U = 2.4 eV on Ni), from the Berry phases and stresses of strained cells, the Born charges and the vibrations at Γ, at 0 K, with those charges from Berry phases, and with the electronic permittivity in PBEsol+U (U = 6.2 eV on Ni), in its magnetic order and averaged over that order's domains", "program": "dft", "known_error": "In our tests of r²SCAN on three crystals like wurtzite, d₃₃ was 2 to 20% from the measured one, and a soft crystal's coefficients, or those whose electrons' and atoms' parts largely cancel, can be much further off; none of those tests was on a magnet."}, "notes": ["The coefficients are the independent ones of one structural domain, in Voigt's notation, with x along a and y in the plane of a and b. e is for a held strain, and d for a free crystal. Both change sign in the inverted crystal.", "The values leave out spin–orbit coupling.", "The remaining notes are on the crystal's structure and ground state.", "In our tests on oxides of divalent Mn or Ni, the gap in r²SCAN with a U was mostly too narrow, by up to 1.8 eV.", "r²SCAN+U can choose the wrong magnetic order, or give one to a crystal that really has none."], "caution": "Some of these results are doubtful; see the notes after them.", "values": {"largest_longitudinal_e_C_per_m2": null, "largest_longitudinal_d_pC_per_N": null, "largest_shear_d_pC_per_N": null, "size_of_hydrostatic_d_pC_per_N": null, "largest_longitudinal_g_mV_m_per_N": null, "largest_thickness_coupling_k2_percent": null, "largest_shear_thickness_coupling_k2_percent": null, "largest_clamped_film_e31f_C_per_m2": null, "largest_harvesting_figure_GPa": null, "e_C_per_m2": null, "d_pC_per_N": null}, "structure": {"cell": {"a": 4.747, "c": 9.491}, "sites": [["Bi", "2a", 0, 0, 0], ["Ni", "2a", 0, 0, 0.3317], ["Sb", "2a", 0, 0, 0.6653], ["O", "4c", 0.1871, 0.1871, 0.5035], ["O", "4c", 0.1943, 0.1943, 0.8246], ["O", "4c", 0.2021, 0.2021, 0.1684]], "relaxed_in": "r²SCAN+U (U = 2.4 eV on Ni)", "starting_structure": "a calculated one from the Alexandria database"}, "ground_state": {"method": "r²SCAN+U", "program": "dft", "energy_above_hull_meV_per_atom": 17, "magnetic_order": "antiferromagnetic"}, "notes_on_the_results": {"notes": ["Perturbation theory here doesn't take r²SCAN with spin, so the electronic permittivity, on which k² and g rest in part, is PBEsol+U's. HSE06 gave no electronic permittivity. The response to a field didn't converge with the k-points of our usual mesh, and no finer one was run. So PBEsol stood in for HSE06, with a U of 6.2 eV on Ni. In our tests PBEsol+U's value was 8 to 34% above HSE06's in seven magnets, and 81% in one with a narrow gap, so it doesn't compare well with another crystal's in HSE06.", "The numbers that follow are only as calculated, and are too unsure to count as results. In PBEsol+U the least direct gap is only 0.12 eV, under our limit of 0.3 eV, below which the response to a field may not be converged.", "Piezoelectric stress coefficients, with x along a and y in the plane of a and b: e₁₅ = −0.02, e₃₁ = 0.08 and e₃₃ = −0.03 C/m². Strain coefficients, for a free crystal, as calculated but too unsure to count: d₁₅ = −0.2, d₃₁ = 0.3 and d₃₃ = −0.3 pC/N.", "Elastic constants, with the atoms free and no field: C₁₁ = 216, C₁₂ = 148, C₁₃ = 126, C₃₃ = 372, C₄₄ = 81.5 and C₆₆ = 172 GPa.", "The longitudinal e is largest in size along c, at −0.03 C/m². Of that, −0.02 comes from the electrons with the atoms held, and −0.01 from the atoms' shifts.", "A plate's most nearly longitudinal thickness vibration has a coupling k² of under 0.1%, however the plate is cut. A shear thickness vibration's k² is under 0.1% in any cut.", "In a film that its substrate holds in the plane, the transverse coefficient e₃₁,f, which is the charge on its faces for a stretch in the plane, is up to 0.09 C/m² in size, with the film's normal along (x, y, z) = (0.18, 0.18, 0.97). With that normal, e₃₁,f is +0.09 C/m² for a stretch along (x, y, z) = (0.71, −0.71, 0.00), against +0.08 for one across that. Of the +0.09, +0.04 comes from the electrons with the atoms held, and +0.05 from the atoms' shifts. The harvesting figure e₃₁,f²/ε is up to 0.08 GPa, with the normal along c, where the film's relative permittivity is 11.4.", "In size, the largest longitudinal d is 0.3 pC/N, along c. The largest voltage coefficient g of a plate with electrodes on its faces, which is d over the free crystal's permittivity, both along its normal, is 3.0 mV m/N, along c. The largest shear coefficient of any cut is 0.4 pC/N in size, with the field along any direction 40° from c, and the shear in a plane that contains the field. The hydrostatic coefficient, which is the polarisation that an equal pressure on all sides gives, is 0.3 pC/N in size. For a field along the polar axis, in whichever sense gives the larger result, the least of the three principal strain coefficients is −0.3 pC/N. That is no further from zero than its error of 0.8 pC/N, so its sign isn't settled.", "No total e here reaches 0.1 C/m², and two programs' values can differ by 0.02 C/m², so e and the figures that follow from it are rough.", "A comparison in PBEsol, with a U of 6.2 eV on Ni, on the crystal relaxed again, gave no result. In PBEsol+U the gap is only 0.05 eV, under our limit of 0.1 eV, below which the response to a field may not be converged. That relaxation, and any run in PBEsol with phonons or Berry phases, count in this record's times, but not in its values.", "The remaining notes are on the crystal's structure and ground state.", "The ground state's band edges weren't searched for again with spin–orbit coupling, so its gap with that may be too wide."]}, "run_times": {"this_property": ["r²SCAN+U finite-difference Γ-point phonons with their ground state (36 atoms, 90 k-points, spin-polarised): 1.9 h on 16 vCPUs (AMD EPYC).", "r²SCAN+U single point with Berry-phase polarisation, 64 runs (36 atoms, spin-polarised): from 89 s (128 k-points) to 5.7 min (250 k-points) on 16 vCPUs, summing to 2.6 h.", "HSE06 single point (36 atoms, 24 k-points, spin-polarised): 2.7 min on 16 vCPUs (AMD EPYC).", "HSE06 DFPT permittivity and Born charges with their ground state (36 atoms, 24 k-points, spin-polarised): 1.8 h on 32 vCPUs (AMD EPYC).", "PBEsol+U single point, 2 runs (36 atoms, 24 k-points, spin-polarised): 29 to 42 s each on 4 vCPUs (AMD EPYC).", "PBEsol+U single point, 2 runs (36 atoms, spin-polarised): 32 s (90 k-points) and 74 s (224 k-points) on 16 vCPUs (AMD EPYC).", "PBEsol+U search for the lowest filling of the orbitals (36 atoms, 12 k-points, spin-polarised, light settings): 40 s on 4 vCPUs (AMD EPYC).", "PBEsol+U single point with band energies, 4 runs (36 atoms, spin-polarised): from 48 s (90 k-points, bands at 5 k-points) to 3.2 min (224 k-points, bands at 175 k-points) on 16 vCPUs (AMD EPYC), summing to 7.2 min.", "PBEsol+U DFPT permittivity and Born charges with their ground state (36 atoms, 90 k-points, further k-points of its own for the field's response, spin-polarised): 22 min on 16 vCPUs (AMD EPYC).", "PBEsol+U relaxation, 2 runs (36 atoms, spin-polarised): 43 s (90 k-points, 2 steps) and 45 s (54 k-points, 6 steps) on 16 vCPUs (AMD EPYC).", "Together these used 140 vCPU-hours."]}}